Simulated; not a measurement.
{"formula": "TlSH", "space_group": "Cmcm", "property": "electric field gradients and quadrupole couplings", "method": {"name": "r²SCAN", "program": "dft", "known_error": "In our tests on 74 crystals, 83 quadrupole couplings of various elements lay typically 10% from the measured ones, and within 25% four times in five, though small ones can be far off."}, "notes": ["The gradients are for atoms at rest. Vzz is the tensor's principal value of largest size. A coupling is the size of eQVzz/h, for the isotope's tabulated quadrupole moment Q (Stone, IAEA, INDC(NDS)-0833, 2021).", "Spin–orbit coupling is left out, which can move the gradients at and beside Tl. In our tests it moved some heavy elements' by next to nothing, and Bi's in Bi₂Se₃ by over half.", "We haven't compared a gradient at Tl with measurement, so the known error doesn't cover it.", "Our tests had no ²H.", "The remaining notes are on the crystal's structure and ground state.", "The crystal's relaxation began in space group Ama2 with 6 atoms in the primitive cell, and ended within 0.03 Å of the higher symmetry of space group Cmcm.", "With spin–orbit coupling a gap in r²SCAN is usually too narrow, so it needn't be nearer the real one than the gap without."], "caution": "The crystal's structure or ground state is in some doubt; see the notes after the results.", "values": {"sites": {"Tl": {"Vzz_1e21_V_per_m2": 11.0, "asymmetry": 0.1}, "H": {"Vzz_1e21_V_per_m2": 2.18, "asymmetry": 0.02, "isotope": "2H", "quadrupole_coupling_size_MHz": 0.151, "highest_NQR_line_MHz": 0.114}, "S": {"Vzz_1e21_V_per_m2": 15.7, "asymmetry": 0.11, "Vzz_axis": "along b (towards a neighbouring H)", "isotope": "33S", "quadrupole_coupling_size_MHz": 26.4, "highest_NQR_line_MHz": 13.2}}}, "structure": {"cell": {"a": 4.745, "b": 6.572, "c": 8.579}, "sites": [["Tl", "4a", 0, 0, 0], ["H", "4c", 0, 0.4145, 0.25], ["S", "4c", 0, 0.6197, 0.25]], "relaxed_in": "r²SCAN", "starting_structure": "a calculated one from the Open Quantum Materials Database"}, "ground_state": {"method": "r²SCAN", "program": "dft", "energy_above_hull_meV_per_atom": 16, "magnetic_order": "none"}, "notes_on_the_results": {"notes": ["By Löwdin's projections, S's p orbital along the axis of Vzz holds 1.21 electrons, and the two across it 1.69 each on average. These counts move charge from anions to cations, so they compare only between sites with like neighbours, and to about 0.03 electron. In our tests such counts followed large changes of a gradient, but not always those of about 10%.", "The remaining notes are on the crystal's structure and ground state.", "The crystal lies 16 meV per atom above another structure of this formula, one from OQMD in space group Pbcm.", "Without spin–orbit coupling, a narrow gap in r²SCAN of a compound of Sb, Te, Hg or Tl can be too wide as well as too narrow."]}, "run_times": {"this_property": ["r²SCAN single point with electric field gradients (6 atoms, 288 k-points): 7 s on 4 vCPUs (AMD EPYC).", "r²SCAN single point (6 atoms, 288 k-points): 6 s on 4 vCPUs (AMD EPYC).", "Together these used 52 vCPU-seconds."]}}